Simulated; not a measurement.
{"formula": "Cu2Al2Te3S", "space_group": "C2", "property": "spin–orbit splittings at the band edges", "method": {"name": "r²SCAN with spin–orbit coupling", "program": "dft", "known_error": "In our tests on 11 semiconductors with no atom heavier than tellurium, r²SCAN's split-off energies were typically 5% under the measured ones (in Carrier and Wei, arXiv:cond-mat/0403409), while its gaps are usually too narrow, and its spin splittings have had only one test against measurement (Sakano et al., arXiv:1205.3005)."}, "notes": ["The bands, and so the gap, were made self-consistent with spin–orbit coupling, with no atom moved.", "Coordinates of k are in the reciprocal axes of the conventional cell.", "The remaining notes are on the crystal's structure and ground state.", "r²SCAN+rVV10 puts Cu's and Ag's filled d levels too high, so such a compound's gap is typically 0.6 to 1.1 eV too narrow, and can close."], "structure": {"cell": {"a": 12.879, "b": 5.823, "c": 5.836, "beta": 116.21}, "sites": [["Cu", "4c", 0.1137, 0, 0.8369], ["Al", "4c", 0.1178, 0.4522, 0.387], ["Te", "2a", 0, 0.7277, 0], ["Te", "4c", 0.2496, 0.7212, 0.7611], ["S", "2b", 0, 0.229, 0.5]], "relaxed_in": "r²SCAN+rVV10", "starting_structure": "a calculated one from the Open Quantum Materials Database"}, "values": {"r²SCAN_gap_without_the_coupling_eV": 1.46, "r²SCAN_gap_with_the_coupling_eV": 1.39, "valence_top_at": "near k = (0.02, 0, 0)", "conduction_bottom_at": "near k = (0.02, 0, 0)", "valence_split_off_energy_eV": 0.35, "valence_spin_splitting_meV": 6, "valence_spin_splitting_coefficient_α_eV_Å": 0.34, "conduction_spin_splitting_meV": 5, "conduction_spin_splitting_coefficient_α_eV_Å": 0.22}, "ground_state": {"method": "r²SCAN+rVV10", "program": "dft", "energy_above_hull_meV_per_atom": 33, "magnetic_order": "none"}, "notes_on_the_results": {"notes": ["Without the coupling, the valence edge at Γ has three levels within 213 meV. With it, the second pair of levels there lies 149 meV lower than the first, and the third 452 meV lower. That fits one threefold level which the crystal field has split, with a split-off energy of 346 meV, though the levels' orbitals weren't examined.", "Without the coupling, the conduction edge isn't a threefold level that lies clear of the other bands, so it gets no split-off energy.", "Spins at the valence edge: the band's two branches lie 5.5 meV apart. The edge lies 0.011 Å⁻¹ from Γ, where time reversal makes them meet, and under 1 meV higher than the band there. Near Γ they part by 2αk, with a linear coefficient α of 0.34 eV Å along [1 0 3], 0.07 along [1 0 −1], and next to nothing at right angles to both. The spins keep mostly to one axis, along [2 0 −3]. Their component along it makes up 97% of their squared length, with each direction of k weighted by its splitting squared. By the same measure, Rashba's pattern makes up 66%.", "Spins at the conduction edge: the band's two branches lie 4.6 meV apart. The edge lies 0.011 Å⁻¹ from Γ, where time reversal makes them meet, and under 1 meV lower than the band there. Near Γ they part by 2αk, with a linear coefficient α of 0.22 eV Å roughly along [1 0 2], 0.15 roughly along [1 0 −2], and next to nothing at right angles to both. The spins circle round the point at right angles to k, in Rashba's pattern. Their component along any one axis makes up at most 68% of their squared length, with each direction of k weighted by its splitting squared. By the same measure, Rashba's pattern makes up 95%."]}, "run_times": {"this_property": ["r²SCAN single point, 2 runs (8 atoms): 8 s (48 k-points) and 55 s (200 k-points) on 4 vCPUs.", "r²SCAN single point with band energies, 2 runs (8 atoms, 48 k-points): 7 s (bands at 20 k-points) and 31 s (bands at 106 k-points) on 4 vCPUs.", "r²SCAN+SOC single point with band energies (8 atoms, 48 k-points, with a search for the band edges over many further k-points): 34 s on 16 vCPUs (AMD EPYC).", "Together these used 16 vCPU-minutes."]}}